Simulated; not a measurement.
{"formula": "TlVO2(TeO3)", "space_group": "Pna2_1", "property": "relaxed structure and formation energy", "method": {"name": "r²SCAN", "program": "our DFT code", "known_error": "On oxides and halides in our tests, it missed measured formation enthalpies by 0.07 eV per atom and volumes by 1% on average. Its competing phases and elements may have used any of our builds. Put on one zero, their energies agreed within 0.13 meV per atom in nine of ten, but about one magnetic run in fifty ended in another state."}, "notes": ["A learned potential took the relaxation's first steps, and DFT finished it. No distortion of lower symmetry was looked for, except any that an order of spins or orbitals brings, so the crystal may be unstable against one.", "The values with spin–orbit coupling rest on a further run, with no atom moved. All the others leave it out. In our tests on six compounds, our DFT code and VASP differed by 0.01 eV per atom on average in the coupling's effect on the formation energy.", "The hull is built from a list of measured and predicted phases of these elements, in the same method. Most of those were relaxed by a learned potential and then loosely by DFT, which in a few left the potential's cell as it was.", "In our tests the cohesive energies of 22 transition metals missed by 0.4 eV per atom on average, and a compound carries its elements' errors in proportion.", "Without spin–orbit coupling, which lowers free atoms of Tl, Pb, Bi and Po, the cohesive energy is too high.", "A label such as O1 counts that element's sites, in the structure's order.", "The formation energy is relative to hcp Tl, bcc V, trigonal Te and O₂ molecules.", "Our list of phases has no other structure of this formula, so none was compared.", "In our tests on thirteen oxides of pentavalent V, the gap in r²SCAN was from 13% narrower than the measured one to 30% wider, and more often wider."], "values": {"formation_energy_eV_per_atom": -1.722, "energy_above_hull_meV_per_atom": 0, "cohesive_energy_eV_per_atom": 4.63, "band_gap_eV": 2.65, "gap_is_direct": true, "least_direct_gap_eV": 2.65, "density_g_per_cm3": 6.18, "volume_Å3_per_atom": 15.56, "magnetic_order": "none", "formation_energy_with_spin_orbit_eV_per_atom": -1.692, "band_gap_with_spin_orbit_eV": 2.63, "least_direct_gap_with_spin_orbit_eV": 2.63, "dimensions_of_bonding": 3, "is_polar": true, "nearest_neighbours_Å": {"V–O": 1.66, "Te–O": 1.86, "Tl–O": 2.77}, "neighbours": {"Tl": "7 O at 2.77 to 3.09 Å [1 more O at 3.42 Å]", "V": "6 O (2 at 1.66 and 4 at 1.90 to 2.24 Å, the nearest two 104° apart) [VO₆ octahedron, uneven bonds, angles 76 to 104°]", "Te": "4 O (3 at 1.86 to 1.94 and 1 at 2.41 Å) [TeO₃ trigonal pyramid]", "O1": "2 V at 1.66 and 2.24 Å (138° apart) and 2 Tl at 2.77 and 2.84 Å", "O2": "2 Te at 1.94 and 2.41 Å and 1 V at 1.97 Å", "O3": "1 Te at 1.86 Å, 1 V at 2.16 Å (Te–O–V 112°) and 2 Tl at 2.77 and 2.78 Å", "O4": "1 V at 1.66 Å and 1 Tl at 2.92 Å (V–O–Tl 100°)", "O5": "1 V at 1.90 Å, 1 Te at 1.93 Å (V–O–Te 130°) and 2 Tl at 2.82 and 3.09 Å"}, "shortest_distances_of_other_pairs_Å": {"Tl–V": 3.6, "V–V": 3.65}, "lowest_mixture_of_other_formulas": [{"formula": "Tl3V5O14", "space_group": "P31m", "share_of_atoms": 0.393, "formation_energy_eV_per_atom": -2.242, "structure_is_from": "the Materials Project"}, {"formula": "TeO2", "space_group": "P4_32_12", "share_of_atoms": 0.375, "formation_energy_eV_per_atom": -1.056, "structure_is_from": "the Materials Project"}, {"formula": "Tl4V2O7", "space_group": "P-3m1", "share_of_atoms": 0.232, "formation_energy_eV_per_atom": -1.869, "structure_is_from": "the Materials Project"}], "energy_above_that_mixture_meV_per_atom": -11}, "measured": ["Measured: density 6.103 g/cm³ (single crystal, calculated from X-ray cell, X-ray diffraction)."], "structure": {"cell": {"a": 7.287, "b": 8.646, "c": 7.902}, "sites": [["Tl", "4a", 0.0273, 0.1055, 0], ["V", "4a", 0.2254, 0.7417, 0.1245], ["Te", "4a", 0.0226, 0.5361, 0.8121], ["O", "4a", 0.064, 0.1731, 0.6501], ["O", "4a", 0.1005, 0.5528, 0.0465], ["O", "4a", 0.1288, 0.6334, 0.3546], ["O", "4a", 0.2282, 0.8203, 0.9325], ["O", "4a", 0.2422, 0.4214, 0.76]], "relaxed_in": "r²SCAN", "before_relaxation": {"source": "a calculated one from the Materials Project", "space_group": "Pna2_1", "cell": {"a": 7.387, "b": 8.819, "c": 7.938}, "sites": [["Tl", "4a", 0.0235, 0.1077, 0], ["V", "4a", 0.2217, 0.7422, 0.1167], ["Te", "4a", 0.0227, 0.5326, 0.8052], ["O", "4a", 0.0637, 0.1749, 0.6429], ["O", "4a", 0.1012, 0.5507, 0.0423], ["O", "4a", 0.1276, 0.6353, 0.3512], ["O", "4a", 0.2253, 0.8182, 0.9205], ["O", "4a", 0.2447, 0.4224, 0.7521]]}}, "notes_on_the_results": {"notes": ["Through its 7 O, Tl shares faces with 2 V, edges with 2 Tl and 1 V, and corners with 2 Tl, 1 V and 4 Te. Through its 6 O, V shares faces with 2 Tl, edges with 1 Tl and 1 Te, and corners with 1 Tl, 2 V (V–O–V 138°) and 2 Te. Through its 4 O, Te shares an edge with 1 V, and corners with 4 Tl, 2 V and 2 Te (Te–O–Te 134°).", "The relaxed crystal is itself among the listed phases, one from the Materials Project, and the Materials Project or the COD lists a sample in its space group.", "No moments survive from a start with parallel spins.", "The band gap is direct, at Γ."]}, "run_times": {"relaxation_and_ground_state": ["The learned potential PET-OMat, first guess at the structure, which DFT may not use (32 atoms): 9 s on 4 vCPUs (AMD EPYC).", "Our DFT code, r²SCAN single point, 2 runs (32 atoms): 25 s (3×3×3 k-mesh) and 30 s (24 k-points, spin-polarised) on 4 vCPUs (AMD EPYC).", "Our DFT code, r²SCAN relaxation, 2 runs (32 atoms): 20 s (24 k-points, 12 steps) and 25 s (96 k-points, 2 steps) on 16 vCPUs (AMD EPYC).", "Our DFT code, r²SCAN single point with band energies, 2 runs (32 atoms, 24 k-points): 18 s (bands at 18 k-points) and 30 s (bands at 57 k-points) on 16 vCPUs (AMD EPYC).", "Our DFT code, r²SCAN+SOC single point with band energies (32 atoms, 3×3×3 k-mesh, bands at 14 k-points): 51 s on 16 vCPUs (AMD EPYC).", "Together these used 43 vCPU-minutes."]}}